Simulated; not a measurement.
{"formula": "Cr3NiB2", "space_group": "Fmm2", "property": "magnetic moments under pressure", "method": {"name": "r²SCAN, from cells of slightly less and more volume with the shape and atoms relaxed, at 0 K", "program": "dft", "known_error": "In our tests of r²SCAN on three strongly magnetic metals, the net moment's fall with pressure was within 12% of the measured one in two of them, but three times too small in YFe₂, and in 29 crystals whose d ln m/d ln V was 1 or more, another meta-GGA found no magnetic order in half, and typically differed by a factor of two in the rest."}, "notes": ["The remaining notes are on the crystal's structure and ground state.", "r²SCAN puts the magnetic metals Cr, Fe and Co too low in energy beside many of their compounds, so one that has been made can seem unstable, most of all where that element is among its competing phases.", "r²SCAN can give a metal moments that are too large, or that the real one lacks, and can choose the wrong order."], "values": {"log_moment_slope_with_log_volume": 4.58, "hydrostatic_bulk_modulus_GPa": 239}, "structure": {"cell": {"a": 4.214, "b": 7.199, "c": 7.317}, "sites": [["Cr", "4a", 0, 0, 0], ["Cr", "8c", 0, 0.1604, 0.3356], ["Ni", "4a", 0, 0, 0.6662], ["B", "8b", 0.25, 0.25, 0.0852]], "relaxed_in": "r²SCAN", "starting_structure": "a calculated one from the Open Quantum Materials Database"}, "ground_state": {"method": "r²SCAN", "program": "dft", "energy_above_hull_meV_per_atom": 109, "magnetic_order": "antiferromagnetic"}, "notes_on_the_results": {"notes": ["With 2% less and more volume (steps of 0.02 in ln V), and the shape and atoms relaxed, in the same magnetic order, the pressure changes by +5.00 and −4.55 GPa, which is a bulk modulus of 239 GPa. Each 1% of volume changes a by 0.33%, b by 0.34% and c by 0.33%.", "The integral of the spin density's size, which is 0.65 μB per atom, changes by −9.36% when squeezed and by +8.96% when stretched, so d ln m/d ln V is 4.58."]}, "run_times": {"this_property": ["r²SCAN relaxation in a fixed cell, 6 runs (12 atoms, 768 k-points, spin-polarised): from 46 s (3 steps) to 2.4 min (4 steps) on 16 vCPUs (Intel Xeon), summing to 8.4 min."]}}